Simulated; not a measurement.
{"material": "amorphous Zr₂Al₂O₇", "defect": "interstitial Co", "method": "These results are calculated by density functional theory, in the hybrid HSE06 unless a key names another functional. The film is modelled by 6 periodic cells, with no surface, which were chosen from 8 for a low energy and a wide gap. First the learned potential PET-MAD-S 1.6 quenched them from the melt at about 60 K/ps, with springs to keep hot anions from pairing. r²SCAN then aged each by keeping whichever of over 100 local disturbances lowered it, and r²SCAN+rVV10 relaxed it to zero stress. Plain r²SCAN then relaxed its atoms once more. Each site is a random hollow of a cell. The film only relaxes about the defect, and isn't melted or annealed with it, so an impurity that was there during growth may be bonded otherwise. The search can move the defect by a bond or more, and to another place at each charge. Our plane-wave PAW DFT code relaxed each charge at fixed volume and spin, first in r²SCAN (500 eV) from distorted starts and from the neighbouring charges' structures, and then in HSE06 (450 eV) from the best of those, and at some sites also from the bond that two holes make in the cell with nothing added, at Γ. Spin–orbit coupling and zero-point motion are left out. Charged cells have Kumagai and Oba's correction, and vertical levels that of Gake et al., both in our own code, with the film's dielectric constants from perturbation theory in r²SCAN, at Γ in one to three of its cells. A carrier that is trapped away from the defect gets a point charge of its own, even in a neutral cell. Where such a neutral has one pair and no spin, the defect's point charge is shifted by the dipole of the ions' moves. With a distant carrier the correction is rough, and can be off by more than the error stated below.", "known_error": "In our tests, mostly on vacancies, H and main-group guests in oxides and nitrides, a site's thermodynamic level in HSE06 moved by 0.05 eV in VASP at the same structures (root mean square), by 0.2 in a cell four times as large, and by 0.2 with 60% more starts, which moved a mean of six sites by 0.1. Most hardly moved, and a few by 1 eV or more. Those starts moved HSE06's vertical levels by 0.4 eV, and formation energies in both HSE06 and r²SCAN by 0.2, apart from two sites in Si₃N₄. Where we compared them, HSE06's gaps of such cells lay from about 1.5 eV under measured ones (SiO₂ and AlN) to about 1 over (Nb₂O₅), so whether a level near an edge is in a real film's gap isn't settled.", "check_against_measurements": "In HSE06, eleven vertical levels in amorphous oxides were 0.9 eV from measured absorption, photoemission and detrapping energies (root mean square), which misses our bar of 0.6, though an absorption also has the attraction that these leave out. The error in a change was 1.2 eV, against 2.1 for predicting none. HSE06's thermodynamic levels in two silicate glasses failed against redox potentials in melts: under 80% of pairs were in order, and changes were worse than predicting none. A melt compensates each charge and these cells don't, and the errors follow the defect's charge, by about 1 eV for each unit.", "definitions": "A level is the Fermi level at which two relaxed charges are equal in energy, whatever barrier lies between them. A vertical level keeps the atoms of its first charge, and has no attraction between electron and hole. Each method's edges are its own highest filled and lowest empty levels of the same cell with nothing added. They can be tail states, and they and the film's own traps can lie on the miscoordinated atoms that a fast quench leaves. U is the level at which a charge gains an electron less that at which it loses one. It is given only at sites where every carrier is on or beside the defect, and the spin on the Co changes in both steps with no bond between anions made or broken, so its mean needn't be the difference of the mean levels. A carrier counts as spread if under about half of it lies in a sphere of 15 atoms' volume. So small a cell can't hold a shallow, hydrogen-like state. A state with no unpaired electron is spin-restricted. Each method has its own state of each charge, which is the lowest that it found before any correction, except that one with a spread carrier has to be 0.7 eV lower to count, and one with a carrier trapped elsewhere 0.5 eV. Charges that weren't tried can be lower, as the film itself can trap further carriers. A bond is any contact within 0.45 Å of the covalent radii's sum that no third atom bridges at over 80°. But two cations, or two anions, that have two N or O neighbours in common count as bonded only if they share a filled orbital near the gap. Formation energies have the Fermi level at the method's own valence edge, and exchange atoms with fcc Co. They leave out what the glass itself gained, where undoing the defect shows a gain. If the Co held all the change, its formal valence would be the charge. An atom's spin or share is that in its Voronoi cell. Where a state lists contacts between the film's cations, two that have an N or O neighbour in common appear only if they share a filled orbital near the gap. A real bond can be missing from that list.", "charges_tried": ["+4", "+3", "+2", "+1", "0"], "site": "4 of 6", "place_angstrom": [5.71, 10.23, 2.92], "the_host_cells_atoms_by_number_of_bonds_in_r2scan": {"Al": {"4": 10, "5": 8, "6": 2}, "O": {"2": 2, "3": 54, "4": 13, "5": 1}, "Zr": {"5": 1, "6": 8, "7": 10, "8": 1}}, "structure_before_relaxing_made_from_the_r2scan_host": {"lattice_angstrom": [[10.825, 0.363, -0.146], [0.36, 10.8, 0.11], [-0.147, 0.114, 10.931]], "positions_angstrom": {"Al1": [8.62, 1.6, 8.9], "Al2": [7.58, 10.21, 0.3], "Al3": [9.9, 3.07, 6.56], "Al4": [7.28, 7.01, 9.49], "Al5": [2.55, 7.29, 1.94], "Al6": [4.23, 2.61, 1.33], "Al7": [7.4, 5.77, 1.21], "Al8": [0.47, 0.32, 7.69], "Al9": [0.63, 0.97, 4.49], "Al10": [3.41, 1.1, 4.15], "Al11": [5.43, 6.5, 3.53], "Al12": [4.3, 4.5, 7.26], "Al13": [2.96, 9.18, 3.81], "Al14": [6.0, 3.12, 3.83], "Al15": [-0.04, 1.85, 0.77], "Al16": [7.26, 8.46, 2.86], "Al17": [5.66, 9.37, 5.38], "Al18": [8.4, 4.58, 8.65], "Al19": [2.14, 2.72, 6.81], "Al20": [8.94, 8.15, 7.1], "O21": [10.21, 2.54, 4.97], "O22": [6.53, 9.32, 1.5], "O23": [3.67, 8.76, 9.24], "O24": [0.43, 10.71, 1.55], "O25": [4.21, 10.71, 0.08], "O26": [4.81, 0.51, 8.17], "O27": [4.79, 2.16, 4.75], "O28": [2.15, 1.82, 5.27], "O29": [8.53, 4.0, 7.0], "O30": [3.69, 6.69, 3.3], "O31": [4.61, 6.11, 6.29], "O32": [0.76, 6.1, 5.64], "O33": [2.18, 10.78, 3.63], "O34": [6.29, 4.76, 0.22], "O35": [-0.23, 4.74, 3.29], "O36": [3.4, 4.2, 1.33], "O37": [8.05, 9.9, 3.7], "O38": [4.32, 10.17, 4.61], "O39": [8.63, 4.89, 4.64], "O40": [10.26, 11.22, 3.91], "O41": [4.17, 5.38, 8.77], "O42": [3.5, 7.03, 0.4], "O43": [6.34, 9.62, 10.0], "O44": [1.32, 6.0, 1.52], "O45": [7.97, 8.26, 8.53], "O46": [9.11, 2.29, 1.45], "O47": [7.23, 1.41, 7.67], "O48": [8.36, 7.0, 5.92], "O49": [5.66, 8.69, 7.03], "O50": [9.15, 9.68, 1.04], "O51": [2.59, 8.17, 5.22], "O52": [3.8, 2.76, 7.63], "O53": [1.46, 5.86, 9.66], "O54": [1.82, 1.6, 0.18], "O55": [6.36, 6.85, 2.08], "O56": [3.65, 8.99, 2.11], "O57": [10.57, 7.65, 7.48], "O58": [10.7, 8.15, 10.39], "O59": [1.82, 1.35, 8.07], "O60": [0.53, 3.49, 7.22], "O61": [8.59, 10.71, 9.57], "O62": [8.31, 6.47, 10.85], "O63": [1.35, 8.34, 2.83], "O64": [5.57, 7.18, 9.95], "O65": [4.28, 2.88, 10.47], "O66": [8.04, 4.44, 2.07], "O67": [5.87, 3.84, 6.74], "O68": [10.41, 8.63, 4.76], "O69": [6.79, 1.08, 0.3], "O70": [8.05, 3.19, 9.64], "O71": [8.78, 9.86, 6.69], "O72": [3.44, 1.49, 2.39], "O73": [2.33, 7.25, 7.62], "O74": [7.53, 2.31, 4.31], "O75": [1.0, 10.54, 6.13], "O76": [5.95, 4.93, 4.22], "O77": [0.12, 3.72, 0.63], "O78": [2.59, 4.58, 6.71], "O79": [10.08, 1.5, 10.01], "O80": [9.78, 1.59, 7.48], "O81": [2.48, 4.45, 4.0], "O82": [8.9, 7.62, 2.83], "O83": [6.11, 8.03, 4.27], "O84": [0.55, 2.24, 2.78], "O85": [1.88, 9.37, 0.04], "O86": [9.94, 5.39, 8.88], "O87": [7.17, 5.76, 8.25], "O88": [0.75, 9.53, 8.53], "O89": [5.77, 2.88, 2.13], "O90": [6.55, 10.82, 5.9], "Zr91": [4.49, 7.41, 8.03], "Zr92": [0.79, 5.48, 7.75], "Zr93": [1.76, 7.99, 9.61], "Zr94": [8.18, 0.37, 4.97], "Zr95": [7.35, 2.85, 0.66], "Zr96": [2.52, 10.81, 1.46], "Zr97": [4.41, 5.19, -0.19], "Zr98": [9.41, 3.4, 3.21], "Zr99": [10.46, 10.26, 10.58], "Zr100": [5.48, 1.82, 6.74], "Zr101": [9.79, 6.57, 4.32], "Zr102": [1.53, 4.06, 2.33], "Zr103": [7.21, 5.27, 6.0], "Zr104": [2.76, 5.99, 5.14], "Zr105": [10.26, 9.55, 2.82], "Zr106": [10.56, 6.12, 10.76], "Zr107": [4.77, 8.91, 11.19], "Zr108": [3.39, 1.39, 9.45], "Zr109": [0.95, 8.51, 6.37], "Zr110": [7.04, 10.16, 8.16], "Co111": [5.71, 10.23, 2.92]}}, "gap_in_hse06_ev": 5.17, "gap_in_r2scan_ev": 4.0, "levels": [{"charges": "+4/+3", "above_valence_edge_in_hse06_ev": 0.82, "below_conduction_edge_in_hse06_ev": 4.35, "above_valence_edge_in_r2scan_ev": -0.81, "notes_on_hse06": ["Here a carrier lies mainly on the film's atoms beyond the defect's first neighbours at charge +4, in a trap that the film has anyway or that the defect made."]}, {"charges": "+3/+2", "above_valence_edge_in_hse06_ev": 0.7, "below_conduction_edge_in_hse06_ev": 4.48, "above_valence_edge_in_r2scan_ev": 0.38}, {"charges": "+2/+1", "above_valence_edge_in_hse06_ev": 3.72, "below_conduction_edge_in_hse06_ev": 1.46, "above_valence_edge_in_r2scan_ev": 2.7}, {"charges": "+1/0", "above_valence_edge_in_hse06_ev": 4.35, "below_conduction_edge_in_hse06_ev": 0.82, "above_valence_edge_in_r2scan_ev": 3.48, "notes_on_hse06": ["Here a carrier lies mainly on the film's atoms beyond the defect's first neighbours at charge 0, in a trap that the film has anyway or that the defect made."]}, {"charges": "+4/+2", "above_valence_edge_in_hse06_ev": 0.76, "below_conduction_edge_in_hse06_ev": 4.41, "above_valence_edge_in_r2scan_ev": -0.22, "notes_on_hse06": ["Here a carrier lies mainly on the film's atoms beyond the defect's first neighbours at charge +4, in a trap that the film has anyway or that the defect made."]}], "vertical_levels": [{"from_charge": "+3", "to_charge": "+2", "above_valence_edge_in_hse06_ev": 2.27, "below_conduction_edge_in_hse06_ev": 2.91}, {"from_charge": "+2", "to_charge": "+3", "above_valence_edge_in_hse06_ev": -0.7, "below_conduction_edge_in_hse06_ev": 5.87, "notes_on_hse06": ["Here it lies within the valence band."]}, {"from_charge": "+2", "to_charge": "+1", "above_valence_edge_in_hse06_ev": 4.93, "below_conduction_edge_in_hse06_ev": 0.24}, {"from_charge": "+1", "to_charge": "+2", "above_valence_edge_in_hse06_ev": 2.28, "below_conduction_edge_in_hse06_ev": 2.89}], "u_by_charge_in_hse06_ev": {"+2": 3.02}, "states_in_hse06": [{"charge": "+4", "unpaired_electrons": 3, "carriers": "some trapped elsewhere in the film", "lowest_of_the_charges_tried_at_fermi_levels": "below 0.76 eV", "formation_energy_in_r2scan_ev": -2.99, "correction_included_in_hse06_ev": 2.46, "bonds_of_the_added_Co": "O at 1.97, O at 1.97, O at 2.03, O at 2.25 Å", "new_bonds_between_anions": ["O44–O63 at 1.48 Å"], "atoms_with_most_spin": [{"atom": "Co111", "spin": 2.75}], "trapped_pairs": [{"what": "two holes, in a new bond", "mainly_on": [{"atom": "O44", "from_the_added_atom_angstrom": 6.9, "bonds": "O at 1.48, Al at 1.86, Zr at 2.33, Zr at 2.39 Å"}, {"atom": "O63", "from_the_added_atom_angstrom": 6.5, "bonds": "O at 1.48, Al at 1.90, Zr at 2.73 Å"}]}], "other_minima": [{"uncorrected_energy_over_this_in_hse06_ev": 0.4, "unpaired_electrons": 5}, {"uncorrected_energy_over_this_in_hse06_ev": 0.42, "unpaired_electrons": 1}, {"uncorrected_energy_over_this_in_hse06_ev": 0.42, "unpaired_electrons": 3}, {"uncorrected_energy_over_this_in_hse06_ev": 1.29, "unpaired_electrons": 3, "carriers": "on or beside the defect"}], "unpaired_electrons_tried_in_either_method": [1, 3, 5], "starts": {"HSE06": 5, "r²SCAN": 31}, "largest_force_ev_per_angstrom": 0.043, "relaxed_positions_of_atoms_that_moved_over_0.15_angstrom": {"Al5": [2.8, 7.18, 2.03], "Al6": [4.06, 2.67, 1.29], "Al13": [3.13, 9.33, 3.97], "Al15": [-0.18, 2.12, 0.6], "O21": [9.93, 2.3, 5.14], "O22": [6.33, 9.51, 1.6], "O24": [0.42, 10.14, 1.77], "O26": [5.05, 0.56, 8.17], "O30": [3.83, 6.53, 3.32], "O35": [-0.32, 4.74, 3.13], "O38": [4.44, 10.28, 4.65], "O39": [8.81, 4.85, 4.73], "O44": [1.32, 6.12, 1.64], "O47": [7.44, 1.41, 7.5], "O50": [8.98, 9.58, 1.0], "O51": [2.55, 8.13, 5.06], "O54": [1.58, 1.85, 0.86], "O56": [3.33, 8.91, 2.25], "O59": [1.95, 1.31, 8.16], "O63": [1.05, 7.08, 2.73], "O68": [10.52, 8.59, 4.63], "O69": [6.71, 1.05, 0.53], "O72": [3.65, 1.31, 2.39], "O77": [0.04, 3.89, 0.62], "O80": [9.96, 1.61, 7.65], "O84": [0.45, 2.3, 3.2], "O85": [1.87, 9.59, -0.11], "Zr94": [8.28, 0.54, 5.08], "Zr100": [5.62, 1.89, 6.67], "Zr102": [1.41, 3.91, 2.37], "Zr105": [9.93, 9.54, 2.88], "Zr106": [10.47, 6.2, 10.63], "Zr107": [4.75, 8.87, 11.03], "Zr108": [3.63, 1.3, 9.32], "Zr110": [7.16, 10.15, 8.07], "Co111": [5.85, 11.35, 2.1]}}, {"charge": "+3", "unpaired_electrons": 2, "carriers": "on or beside the defect", "formation_energy_in_r2scan_ev": -3.8, "correction_included_in_hse06_ev": 1.69, "bonds_of_the_added_Co": "O at 1.79, O at 1.83, O at 1.90, O at 1.94 Å", "atoms_with_most_spin": [{"atom": "Co111", "spin": 1.95}], "other_minima": [{"uncorrected_energy_over_this_in_hse06_ev": 0.04, "unpaired_electrons": 4}, {"uncorrected_energy_over_this_in_hse06_ev": 0.36, "unpaired_electrons": 2}, {"uncorrected_energy_over_this_in_hse06_ev": 0.42, "unpaired_electrons": 2, "carriers": "some trapped elsewhere in the film"}, {"uncorrected_energy_over_this_in_hse06_ev": 2.75, "unpaired_electrons": 2, "carriers": "some trapped elsewhere in the film"}, {"uncorrected_energy_over_this_in_hse06_ev": 3.04, "unpaired_electrons": 4, "carriers": "some trapped elsewhere in the film"}], "unpaired_electrons_tried_in_either_method": [0, 2, 4], "starts": {"HSE06": 7, "r²SCAN": 21}, "largest_force_ev_per_angstrom": 0.04, "relaxed_positions_of_atoms_that_moved_over_0.15_angstrom": {"Al6": [3.41, 2.38, 0.96], "Al15": [-0.09, 1.86, 0.94], "O21": [10.04, 2.43, 5.02], "O22": [6.41, 9.73, 1.65], "O26": [4.97, 0.46, 8.05], "O34": [6.14, 4.77, 0.36], "O36": [3.22, 4.08, 1.32], "O52": [3.89, 2.68, 7.5], "O54": [1.8, 1.7, 0.68], "O55": [6.35, 7.09, 1.99], "O63": [1.46, 8.49, 2.76], "O65": [4.05, 2.79, 10.34], "O72": [3.8, 1.16, 2.29], "O84": [0.42, 2.3, 2.91], "O89": [5.86, 2.58, 2.11], "Zr95": [7.38, 3.02, 0.67], "Zr96": [2.44, 10.56, 1.47], "Zr97": [4.27, 5.09, -0.17], "Zr98": [9.3, 3.45, 3.31], "Zr100": [5.61, 1.83, 6.6], "Zr102": [1.37, 4.16, 2.42], "Zr108": [3.55, 1.22, 9.17], "Co111": [5.95, 11.6, 1.88]}}, {"charge": "+2", "unpaired_electrons": 3, "carriers": "on or beside the defect", "lowest_of_the_charges_tried_at_fermi_levels": "above 0.76 eV and below 3.72 eV", "formation_energy_in_r2scan_ev": -3.42, "correction_included_in_hse06_ev": 0.89, "bonds_of_the_added_Co": "O at 1.97, O at 1.99, O at 2.00, O at 2.16 Å", "atoms_with_most_spin": [{"atom": "Co111", "spin": 2.74}], "other_minima": [{"uncorrected_energy_over_this_in_hse06_ev": 0.25, "unpaired_electrons": 3}], "unpaired_electrons_tried_in_either_method": [1, 3], "starts": {"HSE06": 2, "r²SCAN": 15}, "largest_force_ev_per_angstrom": 0.03, "relaxed_positions_of_atoms_that_moved_over_0.15_angstrom": {"Al6": [3.74, 2.5, 1.16], "Al14": [5.88, 3.14, 3.74], "Al15": [-0.09, 1.87, 0.93], "O21": [10.0, 2.4, 5.01], "O22": [6.5, 9.5, 1.58], "O26": [4.95, 0.51, 8.12], "O54": [1.95, 1.83, 0.71], "O65": [4.15, 2.88, 10.39], "O72": [3.7, 1.17, 2.4], "O84": [0.41, 2.27, 2.9], "O89": [5.59, 2.71, 2.03], "Zr108": [3.56, 1.31, 9.27], "Co111": [5.87, 11.36, 1.98]}}, {"charge": "+1", "unpaired_electrons": 2, "carriers": "on or beside the defect", "lowest_of_the_charges_tried_at_fermi_levels": "above 3.72 eV and below 4.35 eV", "formation_energy_in_r2scan_ev": -0.72, "correction_included_in_hse06_ev": 0.32, "bonds_of_the_added_Co": "O at 2.02, O at 2.10, O at 2.12, O at 2.13 Å", "atoms_with_most_spin": [{"atom": "Co111", "spin": 1.96}], "other_minima": [{"uncorrected_energy_over_this_in_hse06_ev": 0.34, "unpaired_electrons": 4, "carriers": "some trapped elsewhere in the film"}], "unpaired_electrons_tried_in_either_method": [0, 2, 4], "starts": {"HSE06": 2, "r²SCAN": 16}, "largest_force_ev_per_angstrom": 0.041, "relaxed_positions_of_atoms_that_moved_over_0.15_angstrom": {"O69": [6.72, 1.0, 0.56], "O72": [3.58, 1.39, 2.38], "Co111": [5.47, 10.94, 1.76]}}, {"charge": "0", "unpaired_electrons": 3, "carriers": "some trapped elsewhere in the film", "lowest_of_the_charges_tried_at_fermi_levels": "above 4.35 eV", "formation_energy_in_r2scan_ev": 2.76, "correction_included_in_hse06_ev": 0.04, "bonds_of_the_added_Co": "O at 2.02, O at 2.12, O at 2.13, O at 2.19, O at 2.31 Å", "atoms_with_most_spin": [{"atom": "Co111", "spin": 1.98}, {"atom": "Zr91", "spin": 0.26, "from_the_added_atom_angstrom": 6.0, "bonds": "O at 2.07, O at 2.09, O at 2.14, O at 2.15, O at 2.22, O at 2.22 Å"}, {"atom": "Zr93", "spin": 0.2, "from_the_added_atom_angstrom": 5.5, "bonds": "O at 2.07, O at 2.09, O at 2.14, O at 2.19, O at 2.20, O at 2.21, O at 2.33 Å"}, {"atom": "Zr97", "spin": 0.2, "from_the_added_atom_angstrom": 5.6, "bonds": "O at 1.96, O at 2.02, O at 2.12, O at 2.20, O at 2.35, O at 2.55 Å"}], "other_minima": [{"uncorrected_energy_over_this_in_hse06_ev": 0.0, "unpaired_electrons": 1}, {"uncorrected_energy_over_this_in_hse06_ev": 0.14, "unpaired_electrons": 3}], "unpaired_electrons_tried_in_either_method": [1, 3], "starts": {"HSE06": 5, "r²SCAN": 16}, "largest_force_ev_per_angstrom": 0.026, "relaxed_positions_of_atoms_that_moved_over_0.15_angstrom": {"Al5": [2.47, 7.14, 1.97], "Al15": [-0.16, 1.86, 0.87], "O21": [10.02, 2.41, 5.03], "O25": [4.16, 10.86, 0.07], "O41": [4.28, 5.31, 8.68], "O42": [3.43, 7.16, 0.46], "O52": [3.86, 2.72, 7.5], "O54": [1.69, 1.86, 0.65], "O56": [3.83, 9.28, 2.13], "O63": [1.48, 8.39, 2.76], "O69": [6.71, 1.01, 0.52], "O77": [-0.08, 3.77, 0.73], "O84": [0.41, 2.24, 2.95], "O85": [1.89, 9.53, -0.01], "Zr97": [4.32, 5.3, -0.29], "Zr108": [3.56, 1.36, 9.27], "Co111": [5.43, 10.91, 1.77]}}]}